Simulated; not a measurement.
{"formula": "GdFe4B", "space_group": "P6/mmm", "property": "plasma frequency and Fermi velocity", "method": {"name": "r²SCAN", "program": "The DFT code and BoltzTraP2 26.3.1", "known_error": "In our tests on 28 metals, its plasma frequencies missed the measured ones by 13% in the median and were mostly too high, most of all in the magnets Fe and FeSn, at 1.7 and 2.6 times the measured."}, "notes": ["BoltzTraP2 interpolated the bands from 700 irreducible k-points. The sums over the Fermi surface are at 300 K, without spin–orbit coupling. The plasma frequency is Drude's, unscreened. All electrons are taken to have one mean free path λ, which isn't calculated. Correlations that make electrons heavier are left out.", "These are the figures of the magnetic order that is given, and can change much with that order.", "The remaining notes are on the crystal's structure and ground state.", "r²SCAN can give a metal moments that are too large, or that the real one lacks, and can choose the wrong order."], "caution": "The crystal's structure or ground state is in some doubt; see the notes after the results.", "structure": {"cell": {"a": 5.093, "c": 7.072}, "sites": [["Gd", "1a", 0, 0, 0], ["Gd", "1b", 0, 0, 0.5], ["Fe", "2c", "1/3", "2/3", 0], ["Fe", "6i", 0.5, 0, 0.2851], ["B", "2d", "1/3", "2/3", 0.5]], "relaxed_in": "r²SCAN", "starting_structure": "a calculated one from the Materials Project"}, "values": {"plasma_frequency_eV": 3.2, "rms_fermi_velocity_1e5_m_per_s": 3.77, "resistivity_times_mean_free_path_1e-16_ohm_m2": 20.9, "lowest_plasma_frequency_eV": 2.49, "highest_plasma_frequency_eV": 4.27, "resistivity_times_mean_free_path_along_best_axis_1e-16_ohm_m2": 14.3, "resistivity_times_mean_free_path_along_worst_axis_1e-16_ohm_m2": 27.2, "spin_polarisation_of_current_percent": 50}, "ground_state": {"method": "r²SCAN", "program": "dft", "energy_above_hull_meV_per_atom": 0, "magnetic_order": "ferrimagnetic"}, "notes_on_the_results": {"notes": ["The plasma frequency is 2.49 eV in the ab plane and 4.27 along c, with a root mean square of 3.20.", "The resistivity times λ is 27.2 × 10⁻¹⁶ Ω m² in the ab plane and 14.3 along c, with a harmonic mean of 20.9.", "The mean plasma frequency is 2.77 eV for the majority spin and 1.60 eV for the minority spin, which add in squares. In these sums the two spins have 0.15 and 0.22 states per eV and atom, with root-mean-square velocities of 5.16 and 2.43 × 10⁵ m/s. With one relaxation time, the current's spin polarisation is 50%, in favour of the majority spin.", "The remaining notes are on the crystal's structure and ground state.", "One compound that might be among its lowest competing phases, Gd₂Fe₇B₇ (from the Materials Project, space group Pccn, with 128 atoms in its primitive cell), went uncalculated, so the energy above the hull may be too low."]}, "run_times": {"this_property": ["r²SCAN single point with band energies, 8 runs (12 atoms, 700 k-points, spin-polarised): from 15 s (bands at 48 k-points) to 43 s (bands at 320 k-points) on 16 vCPUs (AMD EPYC), summing to 3.7 min.", "BoltzTraP2, band interpolation and Boltzmann transport, 4 runs (12 atoms): from 7 s (13 bands, 48 irreducible k-points) to 15 s (13 bands, 700 irreducible k-points) on 4 vCPUs (AMD EPYC), summing to 36 s.", "Together these used 62 vCPU-minutes."]}}